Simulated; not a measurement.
{"formula": "YFe4As12", "space_group": "Im-3", "property": "magnetic ground state among collinear orders", "method": {"name": "r²SCAN", "program": "dft", "known_error": "On metals of V to Ni other than oxides and halides in our tests, it told rightly whether a magnet has a net moment or is an antiferromagnet in 82 of 96, made strong magnets' net moments 14% too large on average, and gave moments to 13 of 22 that have no magnetic order. Its competing phases and elements may have used any of our builds. Put on one zero, their energies agreed within 0.13 meV per atom in nine of ten, but about one magnetic run in fifty ended in another state."}, "notes": ["The moments are spins alone, and a site's is that within a sphere whose radius is about 0.4 of its atom's shortest bond.", "Moments that are too large can reverse the polarisation's sign, as they do in iron.", "r²SCAN puts the magnetic metals Cr, Fe and Co too low in energy beside many of their compounds, so one that has been made can seem unstable, most of all where that element is among its competing phases.", "In our tests r²SCAN made most magnetic metals' net moments too large, a few by over half. A weak moment can be several times too large, and even a large one may not be real."], "caution": "Some of these results are doubtful; see the notes after them.", "values": {"magnetic_order": "ferromagnetic", "kind_of_order_is_decided_in_this_method": false, "net_moment_μB_per_formula_unit": 0.96, "magnetisation_T": 0.04, "site_moments_μB": {"Y": -0.11, "Fe": 0.4}, "spin_polarisation_at_fermi_level_percent": -96, "list_of_orders": [{"order": "parallel spins", "energy_meV_per_magnetic_atom": 0}, {"order": "spins opposed in all of the Fe–Fe pairs at 4.14 Å and none at 5.85 Å (0.6 μB on Fe)", "energy_meV_per_magnetic_atom": 4.7}, {"order": "spins opposed in 1/3 of the Fe–Fe pairs at 4.14 Å and 2/3 at 5.85 Å", "energy_meV_per_magnetic_atom": 6.7}, {"order": "spins opposed in all of the Fe–Fe pairs at 4.14 Å and half at 5.85 Å (0.7 μB on only half of the Fe)", "energy_meV_per_magnetic_atom": 7.6}]}, "structure": {"cell": {"a": 8.277}, "sites": [["Y", "2a", 0, 0, 0], ["Fe", "8c", 0.25, 0.25, 0.25], ["As", "24g", 0, 0.154, 0.3421]], "relaxed_in": "r²SCAN", "starting_structure": "a calculated one from the Alexandria database"}, "ground_state": {"method": "r²SCAN", "program": "dft", "energy_above_hull_meV_per_atom": 25}, "notes_on_the_results": {"notes": ["By their coarse meshes of k-points, the list's energies can be several meV off.", "The polarisation is averaged over about 0.1 eV, and is negative since it favours the minority spin.", "The magnetic order is undecided, since the lowest states are too close to rank with confidence. One of them has opposed spins and no net moment, and the values are for another.", "This is the lowest state found from 12 collinear starts. The list's distances and energies, per Fe, are from rougher runs with fewer k-points, on the structure relaxed from parallel spins. With the two compared states relaxed and with the full k-points, the best other state lies 3.7 meV per Fe higher. The list leaves out further states, from +8.8 up."]}}